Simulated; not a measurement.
{"formula": "Bi2O2(TeO3)", "space_group": "Aem2", "property": "surface energy and band edges", "of": {"face": "(1 2 0)", "termination": "Te, with BiO at 0.60 Å beneath it as cut"}, "method": {"name": "r²SCAN+rVV10 on a slab, with HSE06 for the band edges that are marked so", "program": "dft", "known_error": "In our tests on ten faces, ionisation energies were on average 0.4 eV off in HSE06 and 0.8 in r²SCAN, and up to 1.1 and 1.7 too low (MgO), and seven faces' affinities 0.3 and 0.4 eV off on average, and up to 0.9 and 1.2; the surface energy is untested."}, "notes": ["Layers, chains or molecules can stay where the learned potential left them, with forces under the limit, so the outer atoms' moves are unsure.", "The cut breaks 2.6 Bi–O (2.15 Å) and 2.6 Te–O (1.87 Å) bonds per nm², besides 7.7 Bi–O (2.77 to 3.02 Å) contacts, for the two new faces together.", "The slab is bare and stoichiometric. A learned potential (PET-OMat) chose its cut and starting positions, from which r²SCAN+rVV10 relaxed it, with its middle held. A reconstruction may have been missed.", "The remaining notes are on the crystal's structure and ground state.", "Without spin–orbit coupling, a wide gap in r²SCAN+rVV10 of an oxide of Bi is typically within about 10% of the measured edge of absorption."], "caution": "Some of these results are doubtful; see the notes after them.", "structure": {"cell": {"a": 11.542, "b": 16.442, "c": 5.497}, "sites": [["Bi", "4c", 0.1208, 0.25, 0], ["Bi", "4c", 0.3763, 0.25, 0.4822], ["Bi", "8d", 0.1088, 0.085, 0.4682], ["Te", "8d", 0.3685, 0.0797, 0.9602], ["O", "4a", 0, 0, 0.2671], ["O", "4c", 0.2095, 0.25, 0.3492], ["O", "8d", 0.0186, 0.1606, 0.1884], ["O", "8d", 0.2349, 0.0454, 0.1216], ["O", "8d", 0.2965, 0.1593, 0.7682], ["O", "8d", 0.4336, 0.1449, 0.2061]], "relaxed_in": "r²SCAN+rVV10", "starting_structure": "a measured one from the Crystallography Open Database", "slab": {"atoms": 96, "thickness_A": 20.1, "surface_cell": {"a": 5.5, "b": 14.43, "gamma": 79.0}}}, "values": {"surface_energy_J_per_m2": 0.62, "ionisation_energy_eV": 5.26, "electron_affinity_eV": 2.78, "ionisation_energy_hse06_eV": 5.64, "electron_affinity_hse06_eV": 2.5, "gap_at_face_eV": 2.48, "tensile_surface_stress_averaged_over_directions_N_per_m": -0.3, "outer_atoms_move_out_from_slab_middle_A": {"Te": -0.38}}, "ground_state": {"method": "r²SCAN+rVV10", "program": "dft", "energy_above_hull_meV_per_atom": 0, "magnetic_order": "none"}, "notes_on_the_results": {"notes": ["Relaxing forms new Te–O bonds of 1.86 Å in place of severed ones.", "The surface stress isn't converged with thickness: a thinner slab gives 0.0 N/m.", "The values leave out spin–orbit coupling, which takes the crystal's gap from 2.48 to 2.41 eV, and can move both band edges."]}, "run_times": {"this_property": ["The learned potential PET-OMat, first guess at the structure, which DFT may not use (32 atoms): 10 s on 4 vCPUs (Intel Xeon).", "The learned potential PET-OMat, screening and relaxations of candidate slabs, 2 runs (at most 128 atoms): 7.5 min (1 face) and 17 min (14 faces) on 16 vCPUs.", "r²SCAN+rVV10 relaxation in a fixed cell, 4 runs (9 k-points, cell with vacuum): from 17 s (32 atoms, 8 steps) to 2.5 min (96 atoms, 10 steps) on 16 vCPUs (AMD EPYC), summing to 4.8 min.", "r²SCAN+rVV10 single point, 4 runs (32 atoms): from 32 s (9 k-points, cell with vacuum) to 41 s (16 k-points, cell with vacuum) on 4 vCPUs, summing to 2.5 min.", "r²SCAN+rVV10 single point, 4 runs (cell with vacuum): from 16 s (64 atoms, 3 k-points) to 59 s (96 atoms, 8 k-points) on 16 vCPUs (AMD EPYC), summing to 2.4 min.", "r²SCAN+rVV10 single point with band energies, 2 runs (cell with vacuum): 81 s (64 atoms, 16 k-points, bands at 26 k-points) and 2.7 min (96 atoms, 8 k-points, bands at 18 k-points) on 16 vCPUs (AMD EPYC).", "r²SCAN+rVV10 single point with band energies, 2 runs (32 atoms, bands at 1 k-point): 19 s (12 k-points) and 30 s (24 k-points) on 4 vCPUs (AMD EPYC).", "HSE06 single point with band energies (32 atoms, 24 k-points, bands at 1 k-point): 53 s on 32 vCPUs (AMD EPYC).", "HSE06 single point, 2 runs (cell with vacuum): 5.1 min (32 atoms, 9 k-points) and 16 min (64 atoms, 3 k-points) on 16 vCPUs (AMD EPYC).", "Together these used 16 vCPU-hours.", "These runs were for 2 cuts of its faces together."]}}